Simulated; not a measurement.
{"formula": "YBiO2S", "space_group": "P3m1", "property": "band gap under pressure", "method": {"name": "r²SCAN, from cells of slightly less and more volume with the shape and atoms relaxed, at 0 K", "program": "dft", "known_error": "In our tests of r²SCAN on nine mostly stiff crystals without moments, the gap's dE/d ln V was on average 1.0 eV from the measured one and its dE/dP 7 meV per GPa, though a soft crystal's error per GPa can be many times that."}, "notes": ["The slopes leave out spin–orbit coupling, which can change them.", "The remaining notes are on the crystal's structure and ground state.", "Without spin–orbit coupling, the gap in r²SCAN of a compound of Pb, Bi or Po can be far wider than the real one, as it is in PbTe and Bi₂Te₃.", "With spin–orbit coupling a gap in r²SCAN is usually too narrow, so it needn't be nearer the real one than the gap without."], "caution": "Some of these results are doubtful; see the notes after them.", "values": {"gap_slope_with_pressure_meV_per_GPa": 3.0, "gap_slope_with_log_volume_eV": -0.34, "least_direct_gap_slope_with_log_volume_eV": -1.01, "hydrostatic_bulk_modulus_GPa": 114}, "structure": {"cell": {"a": 3.868, "c": 6.74}, "sites": [["Y", "1a", 0, 0, 0], ["Bi", "1b", "1/3", "2/3", 0.4373], ["O", "1a", 0, 0, 0.3376], ["O", "1b", "1/3", "2/3", 0.0901], ["S", "1c", "2/3", "1/3", 0.733]], "relaxed_in": "r²SCAN", "starting_structure": "a calculated one from the Open Quantum Materials Database"}, "ground_state": {"method": "r²SCAN", "program": "dft", "energy_above_hull_meV_per_atom": 61, "band_gap_eV": 2.79, "band_gap_with_spin_orbit_eV": 2.04, "magnetic_order": "none"}, "notes_on_the_results": {"notes": ["With 2% less and more volume (steps of 0.02 in ln V), and the shape and atoms relaxed, the pressure changes by +2.40 and −2.17 GPa, which is a bulk modulus of 114 GPa. Each 1% of volume changes a by 0.35% and c by 0.30%.", "The r²SCAN gap changes by +5 meV when squeezed and by −8 meV when stretched, so dE/d ln V is −0.34 eV and dE/dP is 3.0 meV per GPa.", "The least direct gap changes by +21 meV when squeezed and by −19 meV when stretched, so its dE/d ln V is −1.01 eV and its dE/dP is 8.8 meV per GPa.", "A slope of under 1 eV in the volume is within the method's error, so even its sign is unsure."]}, "run_times": {"this_property": ["r²SCAN relaxation in a fixed cell, 5 runs (5 atoms, 450 k-points): from 10 s (1 step) to 18 s (4 steps) on 4 vCPUs (AMD EPYC), summing to 74 s.", "r²SCAN single point with band energies, 3 runs (5 atoms, 144 k-points, bands at 53 k-points): 6 to 8 s each on 4 vCPUs (AMD EPYC), summing to 22 s.", "Together these used 6.4 vCPU-minutes."]}}